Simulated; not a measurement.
{"formula": "PrZn5", "space_group": "P6/mmm", "property": "Bader charges", "method": {"name": "r²SCAN, with Bader's analysis of the density", "program": "our DFT code", "known_error": "In our tests on ten compounds of lanthanides with 4f in the core, our DFT code's charge on the lanthanide was 0.03 to 0.08 e higher than VASP's, and no other element's differed by more."}, "notes": ["Sites are numbered by element in the order of the structure's list, and are given only where an element's atoms differ by 0.05 e or more.", "A Bader charge is not an oxidation state: in a salt it's usually smaller, and in an alloy it also counts how the atoms share the space.", "Our own script averages the atoms' charges, and gives any maximum of the density on a bond between two like atoms of a non-metal or metalloid to those atoms.", "Electrons between the atoms, as in an electride, count as an atom's unless the density has a maximum there.", "The remaining notes are on the crystal's structure and ground state.", "Pr is calculated as trivalent, with its 4f electrons held in the core, so their moment and levels are left out. Its PAW file is pslibrary's, regenerated with an added f projector that was set by agreement with VASP."], "caution": "The crystal's structure or ground state is in some doubt; see the notes after the results.", "values": {"mean_charges_e": {"Pr": 1.42, "Zn": -0.28}, "charges_of_unlike_sites_e": {"Zn1": -0.24, "Zn2": -0.31}, "mean_basin_volumes_Å3": {"Pr": 21.6, "Zn": 16.6}}, "structure": {"cell": {"a": 5.378, "c": 4.175}, "sites": [["Pr", "1a", 0, 0, 0], ["Zn", "2c", "1/3", "2/3", 0], ["Zn", "3g", 0.5, 0, 0.5]], "relaxed_in": "r²SCAN", "starting_structure": "a calculated one from the Materials Project"}, "ground_state": {"method": "r²SCAN", "program": "our DFT code", "energy_above_hull_meV_per_atom": 0, "magnetic_order_without_4f_moments": "none"}, "notes_on_the_results": {"notes": ["The remaining notes are on the crystal's structure and ground state.", "Learned potentials relaxed some other structures of this formula and put them higher, and DFT didn't calculate them, so one may still be lower."]}, "run_times": {"this_property": ["Our DFT code, r²SCAN single point with Bader charges (6 atoms, 972 k-points): 17 s on 4 vCPUs (AMD EPYC)."]}}